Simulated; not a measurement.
{"formula": "CeMoO4Cl", "space_group": "P2_1/c", "property": "band gap", "method": {"name": "HSE06, without phonons or spin–orbit coupling", "program": "dft", "known_error": "We have no test on such magnets, and in our tests on 44 magnetic insulators of 3d metals HSE06 missed the measured gap by 0.7 eV on average."}, "notes": ["The remaining notes are on the crystal's structure and ground state.", "r²SCAN+U can choose the wrong magnetic order, or give one to a crystal that really has none."], "caution": "The crystal's structure or ground state is in some doubt; see the notes after the results.", "structure": {"cell": {"a": 9.601, "b": 5.861, "c": 7.877, "beta": 89.81}, "sites": [["Ce", "4e", 0.2097, 0.6959, 0.3728], ["Mo", "4e", 0.3561, 0.2478, 0.0904], ["O", "4e", 0.2645, 0.5181, 0.0949], ["O", "4e", 0.271, 0.5118, 0.656], ["O", "4e", 0.343, 0.1808, 0.87], ["O", "4e", 0.4646, 0.7349, 0.8783], ["Cl", "4e", 0.0212, 0.2349, 0.8744]], "relaxed_in": "r²SCAN+U (U = 1 eV on Ce and 2.7 eV on Mo)", "starting_structure": "a calculated one from the Materials Project"}, "values": {"band_gap_eV": 2.7, "gap_type": "direct", "valence_top_at": "Γ", "conduction_bottom_at": "Γ", "least_direct_gap_eV": 2.7, "sizes_of_the_largest_moments_within_atomic_spheres_μB": {"Ce": 0.95}}, "ground_state": {"method": "r²SCAN+U", "program": "dft", "energy_above_hull_meV_per_atom": 0, "band_gap_eV": 1.23, "magnetic_order": "ferromagnetic", "kind_of_order_is_decided_in_this_method": false}, "notes_on_the_results": {"notes": ["Both edges belong to the majority spin.", "The remaining notes are on the crystal's structure and ground state.", "The crystal's relaxation began in space group P2_1/c with 56 atoms in the primitive cell, and ended within 0.03 Å of a smaller cell in that group.", "The magnetic order is undecided, since the lowest states are too close to rank with confidence."]}, "run_times": {"this_property": ["HSE06 single point with band energies (28 atoms, 18 k-points, bands at 6 k-points, spin-polarised): 18 min on 16 vCPUs (AMD EPYC)."]}}